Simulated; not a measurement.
{"series": "Ions by the loss of H from HfH₄₋ₙFₙ, in the gas", "what_changes": "the number of H ligands that F replaces, n", "about": "These values are gathered from the members' own records, and the series may have further members that aren't given here. A pair of members is compared in the methods that have both. The methods disagree on it if two put it in opposite orders, each by more than any stated margin, and it's otherwise too close to tell if one is within that margin. Signs are counted likewise. A percentage is null where the mean size is within the margin. Agreement between methods doesn't show that they're right.", "quantities": [{"quantity": "the threshold at 0 K of dissociative attachment, with the electron on what is lost, in eV", "methods_and_checks": ["A threshold is the least energy that an electron has to bring for the parts at rest, with no barrier or resonance calculated, and a negative one means that the step gives out energy. Single points in PySCF, in a triple-zeta basis with diffuse functions (quadruple zeta for CCSD(T)), on ωB97X-D3(BJ) structures, with a shared spin–orbit shift and, unless the value is vertical, zero-point energy. A member may never have been made. Each ion has the lowest form that any start reached. Other isomers weren't searched for, and may lie lower. Thresholds of attachment aren't checked against measurements."], "members": [{"member": "e⁻ + HfH4 → HfH3 + H⁻", "ωB97M-V": 2.63, "PBE0-D3(BJ)": 2.65, "r²SCAN-D4": 2.59, "B2GP-PLYP-D3(BJ)": 2.8, "CCSD(T)": 2.66}, {"member": "e⁻ + HfH2F2 → HfHF2 + H⁻", "ωB97M-V": 2.7, "PBE0-D3(BJ)": 2.71, "r²SCAN-D4": 2.64, "B2GP-PLYP-D3(BJ)": 2.85, "CCSD(T)": 2.71}, {"member": "e⁻ + HfHF3 → HfF3 + H⁻", "ωB97M-V": 2.69, "PBE0-D3(BJ)": 2.68, "r²SCAN-D4": 2.61, "B2GP-PLYP-D3(BJ)": 2.81, "CCSD(T)": 2.68}], "agreement": {"margin": 0.05, "all methods": {"on_each_member's_sign": {"agree": 3, "disagree": 0}, "on_each_pair's_order": {"agree": 0, "disagree": 0, "too_close_to_tell": 3}}, "PBE0-D3(BJ) against ωB97M-V": {"on_each_member's_sign": {"agree": 3, "disagree": 0}, "on_each_pair's_order": {"agree": 1, "disagree": 0, "too_close_to_tell": 2}, "mean_difference": 0.00667, "mean_absolute_difference_as_percent_of_the_mean_size": 0.5, "mean_absolute_difference_in_changes_between_members_as_percent_of_their_mean_size": null}, "r²SCAN-D4 against ωB97M-V": {"on_each_member's_sign": {"agree": 3, "disagree": 0}, "on_each_pair's_order": {"agree": 0, "disagree": 0, "too_close_to_tell": 3}, "mean_difference": -0.06, "mean_absolute_difference_as_percent_of_the_mean_size": 2.2, "mean_absolute_difference_in_changes_between_members_as_percent_of_their_mean_size": null}, "B2GP-PLYP-D3(BJ) against ωB97M-V": {"on_each_member's_sign": {"agree": 3, "disagree": 0}, "on_each_pair's_order": {"agree": 0, "disagree": 0, "too_close_to_tell": 3}, "mean_difference": 0.147, "mean_absolute_difference_as_percent_of_the_mean_size": 5.5, "mean_absolute_difference_in_changes_between_members_as_percent_of_their_mean_size": null}, "CCSD(T) against ωB97M-V": {"on_each_member's_sign": {"agree": 3, "disagree": 0}, "on_each_pair's_order": {"agree": 0, "disagree": 0, "too_close_to_tell": 3}, "mean_difference": 0.01, "mean_absolute_difference_as_percent_of_the_mean_size": 0.6, "mean_absolute_difference_in_changes_between_members_as_percent_of_their_mean_size": null}}}, {"quantity": "the threshold at 0 K of dissociative ionisation, in eV", "methods_and_checks": ["A threshold is the least energy that an electron has to bring for the parts at rest, with no barrier or resonance calculated, and a negative one means that the step gives out energy. Single points in PySCF, in a triple-zeta basis with diffuse functions (quadruple zeta for CCSD(T)), on ωB97X-D3(BJ) structures, with a shared spin–orbit shift and, unless the value is vertical, zero-point energy. A member may never have been made. Each ion has the lowest form that any start reached. Other isomers weren't searched for, and may lie lower. The check that follows covers only the members that are marked as within it. On 16 measured thresholds of dissociative ionisation (of halomethanes, three hydrides and three carbonyls), ωB97M-V is off by a mean of 0.25 eV (2.1%), which passes the limit of 3% that was set beforehand, as do its trends."], "members": [{"member": "e⁻ + HfH4 → HfH3⁺ + H + 2 e⁻", "ωB97M-V": 10.7, "PBE0-D3(BJ)": 10.58, "r²SCAN-D4": 10.71, "B2GP-PLYP-D3(BJ)": 10.62, "CCSD(T)": 10.69}, {"member": "e⁻ + HfH2F2 → HfHF2⁺ + H + 2 e⁻", "ωB97M-V": 11.12, "PBE0-D3(BJ)": 10.99, "r²SCAN-D4": 11.04, "B2GP-PLYP-D3(BJ)": 11.05, "CCSD(T)": 11.11}, {"member": "e⁻ + HfHF3 → HfF3⁺ + H + 2 e⁻", "ωB97M-V": 11.44, "PBE0-D3(BJ)": 11.31, "r²SCAN-D4": 11.34, "B2GP-PLYP-D3(BJ)": 11.38, "CCSD(T)": 11.44}], "agreement": {"margin": 0.05, "all methods": {"on_each_member's_sign": {"agree": 3, "disagree": 0}, "on_each_pair's_order": {"agree": 3, "disagree": 0}}, "PBE0-D3(BJ) against ωB97M-V": {"on_each_member's_sign": {"agree": 3, "disagree": 0}, "on_each_pair's_order": {"agree": 3, "disagree": 0}, "mean_difference": -0.127, "mean_absolute_difference_as_percent_of_the_mean_size": 1.1, "mean_absolute_difference_in_changes_between_members_as_percent_of_their_mean_size": 1.4}, "r²SCAN-D4 against ωB97M-V": {"on_each_member's_sign": {"agree": 3, "disagree": 0}, "on_each_pair's_order": {"agree": 3, "disagree": 0}, "mean_difference": -0.0567, "mean_absolute_difference_as_percent_of_the_mean_size": 0.6, "mean_absolute_difference_in_changes_between_members_as_percent_of_their_mean_size": 14.9}, "B2GP-PLYP-D3(BJ) against ωB97M-V": {"on_each_member's_sign": {"agree": 3, "disagree": 0}, "on_each_pair's_order": {"agree": 3, "disagree": 0}, "mean_difference": -0.07, "mean_absolute_difference_as_percent_of_the_mean_size": 0.6, "mean_absolute_difference_in_changes_between_members_as_percent_of_their_mean_size": 2.7}, "CCSD(T) against ωB97M-V": {"on_each_member's_sign": {"agree": 3, "disagree": 0}, "on_each_pair's_order": {"agree": 3, "disagree": 0}, "mean_difference": -0.00667, "mean_absolute_difference_as_percent_of_the_mean_size": 0.1, "mean_absolute_difference_in_changes_between_members_as_percent_of_their_mean_size": 1.4}}}, {"quantity": "the threshold at 0 K of dissociative attachment, with the electron on what remains, in eV", "methods_and_checks": ["A threshold is the least energy that an electron has to bring for the parts at rest, with no barrier or resonance calculated, and a negative one means that the step gives out energy. Single points in PySCF, in a triple-zeta basis with diffuse functions (quadruple zeta for CCSD(T)), on ωB97X-D3(BJ) structures, with a shared spin–orbit shift and, unless the value is vertical, zero-point energy. A member may never have been made. Each ion has the lowest form that any start reached. Other isomers weren't searched for, and may lie lower. Thresholds of attachment aren't checked against measurements."], "members": [{"member": "e⁻ + HfH4 → HfH3⁻ + H", "note": "The triplet of HfH3⁻ lies too close to its singlet to be sure of its spin. In the reference determinant of CCSD(T), HfH3⁻ is a mixture of spins (⟨S²⟩ is 0.38, against 0.00 for a pure singlet), which makes CCSD(T) less sure.", "ωB97M-V": 2.95, "PBE0-D3(BJ)": 2.72, "r²SCAN-D4": 2.66, "B2GP-PLYP-D3(BJ)": 2.82, "CCSD(T)": 2.75}, {"member": "e⁻ + HfH2F2 → HfHF2⁻ + H", "ωB97M-V": 2.6, "PBE0-D3(BJ)": 2.5, "r²SCAN-D4": 2.59, "B2GP-PLYP-D3(BJ)": 2.48, "CCSD(T)": 2.43}, {"member": "e⁻ + HfHF3 → HfF3⁻ + H", "ωB97M-V": 2.21, "PBE0-D3(BJ)": 2.14, "r²SCAN-D4": 2.27, "B2GP-PLYP-D3(BJ)": 2.09, "CCSD(T)": 2.08}], "agreement": {"margin": 0.05, "all methods": {"on_each_member's_sign": {"agree": 3, "disagree": 0}, "on_each_pair's_order": {"agree": 3, "disagree": 0}}, "PBE0-D3(BJ) against ωB97M-V": {"on_each_member's_sign": {"agree": 3, "disagree": 0}, "on_each_pair's_order": {"agree": 3, "disagree": 0}, "mean_difference": -0.133, "mean_absolute_difference_as_percent_of_the_mean_size": 5.2, "mean_absolute_difference_in_changes_between_members_as_percent_of_their_mean_size": 21.6}, "r²SCAN-D4 against ωB97M-V": {"on_each_member's_sign": {"agree": 3, "disagree": 0}, "on_each_pair's_order": {"agree": 3, "disagree": 0}, "mean_difference": -0.08, "mean_absolute_difference_as_percent_of_the_mean_size": 4.6, "mean_absolute_difference_in_changes_between_members_as_percent_of_their_mean_size": 47.3}, "B2GP-PLYP-D3(BJ) against ωB97M-V": {"on_each_member's_sign": {"agree": 3, "disagree": 0}, "on_each_pair's_order": {"agree": 3, "disagree": 0}, "mean_difference": -0.123, "mean_absolute_difference_as_percent_of_the_mean_size": 4.8, "mean_absolute_difference_in_changes_between_members_as_percent_of_their_mean_size": 1.4}, "CCSD(T) against ωB97M-V": {"on_each_member's_sign": {"agree": 3, "disagree": 0}, "on_each_pair's_order": {"agree": 3, "disagree": 0}, "mean_difference": -0.167, "mean_absolute_difference_as_percent_of_the_mean_size": 6.4, "mean_absolute_difference_in_changes_between_members_as_percent_of_their_mean_size": 9.5}}}]}